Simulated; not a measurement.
{"formula": "RhSnTe4", "space_group": "C2/m", "property": "Mössbauer parameters", "of": {"nucleus": "119Sn"}, "method": {"name": "r²SCAN+rVV10", "program": "dft", "known_error": "In our tests its isomer shifts missed 27 measured ones by 0.12 mm/s on average, and its splittings were typically a quarter off, and too large for tin(II)."}, "notes": ["The parameters are for atoms at rest. Velocities are for the γ ray of 23.87 keV. The splitting has the sign of eQVzz, for the excited level's tabulated quadrupole moment Q of −132 mb (Stone, IAEA, INDC(NDS)-0833, 2021).", "The isomer shift is against CaSnO₃ or SnO₂, from the density at the nucleus by a straight line that is fitted to the measured shifts of 27 sites. How well it ranks similar crystals hasn't been tested.", "Spin–orbit coupling is left out, which can move the gradients at and beside Sn and Te. In our tests it moved some heavy elements' by next to nothing, and Bi's in Bi₂Se₃ by over half."], "values": {"sites": {"Sn": {"isomer_shift_mm_per_s": 2.04, "quadrupole_splitting_mm_per_s": 0.52, "Vzz_1e21_V_per_m2": -6.19, "asymmetry": 0.28, "Vzz_axis": "at 24° to its shortest bond (to Te)"}}}, "structure": {"cell": {"a": 12.271, "b": 3.95, "c": 7.148, "beta": 103.07}, "sites": [["Rh", "2a", 0, 0, 0], ["Sn", "2d", 0, 0.5, 0.5], ["Te", "4i", 0.1364, 0, 0.347], ["Te", "4i", 0.3789, 0, 0.1001]], "relaxed_in": "r²SCAN+rVV10", "starting_structure": "a calculated one from the Alexandria database"}, "ground_state": {"method": "r²SCAN+rVV10", "program": "dft", "energy_above_hull_meV_per_atom": 50, "magnetic_order": "none"}, "notes_on_the_results": {"notes": ["By Löwdin's projections, Sn's valence shell holds 1.48 s and 2.29 p electrons, of which the p orbital along the axis of Vzz holds 0.79 electrons, and the two across it 0.75 each on average. These counts move charge from anions to cations, so they compare only between sites with like neighbours, and to about 0.03 electron. In our tests an imbalance of under 0.2 electron followed the gradient poorly. In a few test crystals an s electron was worth about +3.6 mm/s of shift, and a p electron −0.4."]}, "run_times": {"this_property": ["r²SCAN+rVV10 single point with electric field gradients, 2 runs (6 atoms): 18 s (1,152 k-points) and 27 s (2,646 k-points) on 16 vCPUs (AMD EPYC).", "r²SCAN+rVV10 single point (6 atoms, 588 k-points): 15 s on 16 vCPUs (AMD EPYC).", "Together these used 16 vCPU-minutes."]}}